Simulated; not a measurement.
{"formula": "C10H9Cl2NO3", "space_group": "P-1", "property": "effective masses", "method": {"name": "r²SCAN+rVV10 without spin–orbit coupling or phonons, as the bare bands' conductivity masses, averaged over each edge's carriers at 300 K", "program": "The DFT code and BoltzTraP2 26.3.1"}, "notes": ["A carrier's mass is the harmonic mean over directions.", "The distance to the next band is the least at one k-point, among the states within 0.1 eV of the edge.", "Coordinates of k are in the reciprocal axes of the conventional cell.", "The remaining notes are on the crystal's structure and ground state.", "In a crystal of molecules, the gap in r²SCAN+rVV10 was typically 35 to 45% narrower than by G₀W₀ in our tests."], "structure": {"cell": {"a": 4.811, "b": 8.6, "c": 13.258, "alpha": 72.91, "beta": 81.43, "gamma": 83.78}, "sites": [["C", "2i", 0.0528, 0.0177, 0.1727], ["C", "2i", 0.063, 0.2389, 0.4626], ["C", "2i", 0.0706, 0.176, 0.2979], ["C", "2i", 0.0948, 0.7617, 0.1169], ["C", "2i", 0.151, 0.7071, 0.7287], ["C", "2i", 0.1567, 0.6431, 0.5612], ["C", "2i", 0.1798, 0.1484, 0.3939], ["C", "2i", 0.2344, 0.915, 0.1103], ["C", "2i", 0.2568, 0.6181, 0.658], ["C", "2i", 0.282, 0.6495, 0.0646], ["H", "2i", 0.0302, 0.6926, 0.1991], ["H", "2i", 0.0997, 0.2112, 0.9204], ["H", "2i", 0.2322, 0.6829, 0.8038], ["H", "2i", 0.2436, 0.5729, 0.507], ["H", "2i", 0.2681, 0.9882, 0.0273], ["H", "2i", 0.2992, 0.4391, 0.039], ["H", "2i", 0.3509, 0.0568, 0.4143], ["H", "2i", 0.4078, 0.0602, 0.2242], ["H", "2i", 0.4418, 0.8853, 0.1374], ["O", "2i", 0.1713, 0.5117, 0.0769], ["O", "2i", 0.2048, 0.9641, 0.8274], ["O", "2i", 0.4848, 0.3158, 0.9851], ["N", "2i", 0.1948, 0.0848, 0.2286], ["Cl", "2i", 0.197, 0.2058, 0.5823], ["Cl", "2i", 0.479, 0.5348, 0.3065]], "relaxed_in": "r²SCAN+rVV10", "starting_structure": "a measured one from the Crystallography Open Database"}, "values": {"electron_mass_mₑ": 4.4, "electron_masses_by_direction_mₑ": {"at 9° from the normal to the bc plane": 2.1, "at 9° from b": 5.9, "at 7° from the normal to the ab plane": 49}, "electron_density_of_states_mass_mₑ": 4.9, "effective_density_of_conduction_states_at_300_K_per_cm3": 2.8e+20, "conduction_bottom_at": "zone-boundary point k = (0.5, 0, 0)", "distance_to_the_next_conduction_band_eV": 0.01, "hole_mass_mₑ": 12, "hole_masses_by_direction_mₑ": {"at 2° from a": 5.0, "at 11° from [1−1−1]": 29, "at 15° from [01−1]": 42}, "hole_density_of_states_mass_mₑ": 13, "effective_density_of_valence_states_at_300_K_per_cm3": 1.2e+21, "valence_top_at": "near k = (0.33, 0.17, −0.01)", "distance_to_the_next_valence_band_eV": 0.0}, "ground_state": {"method": "r²SCAN+rVV10", "program": "dft", "energy_above_hull_meV_per_atom": 227, "magnetic_order": "none"}, "notes_on_the_results": {"notes": ["The remaining notes are on the crystal's structure and ground state.", "Its volume ends 7% smaller than in the measured structure from which it began. The calculation leaves out thermal and zero-point expansion."], "on_the_method": {"known_error": "We have no test on crystals of molecules or on bands as narrow as its electrons' and holes', whose masses depend strongly on the functional, and whose real carriers often hop as small polarons."}}, "run_times": {"this_property": ["r²SCAN+rVV10 single point with band energies, 6 runs (50 atoms, 24 k-points): from 22 s (bands at 64 k-points) to 80 s (bands at 320 k-points) on 16 vCPUs (Intel Xeon), summing to 4.5 min.", "BoltzTraP2, band interpolation and Boltzmann transport (50 atoms, 8 bands, 402 irreducible k-points): 6 s on 4 vCPUs (Intel Xeon).", "Together these used 72 vCPU-minutes."]}}